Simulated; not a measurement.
{"formula": "ErCuP2", "space_group": "Pnma", "property": "electric field gradients and quadrupole couplings", "method": {"name": "r²SCAN", "program": "our DFT code", "known_error": "In our tests on 74 crystals, 83 quadrupole couplings of various elements lay typically 10% from the measured ones, and within 25% four times in five, though small ones can be far off."}, "notes": ["The gradients are for atoms at rest. Vzz is the tensor's principal value of largest size. A coupling is the size of eQVzz/h, for the isotope's tabulated quadrupole moment Q (Stone, IAEA, INDC(NDS)-0833, 2021). A site's number counts its element's sites in the structure's order.", "In our tests on five metals of lanthanides with 4f in the core, each relaxed in both codes, our DFT code's and VASP's gradients at atoms other than the lanthanide and Pt differed by up to a quarter, and small ones and their asymmetries by more.", "Any hyperfine field from the 4f moments of Er is left out.", "The remaining notes are on the crystal's structure and ground state.", "Er is calculated as trivalent, with its 4f electrons held in the core, so their moment and levels are left out. Its PAW file is pslibrary's, regenerated with an added f projector that was set by agreement with VASP."], "caution": "Some of these results are doubtful; see the notes after them.", "values": {"sites": {"Er": {"Vzz_1e21_V_per_m2": null}, "Cu": {"Vzz_1e21_V_per_m2": 0.64, "asymmetry": 0.08, "Vzz_axis": "along a", "isotope": "63Cu", "quadrupole_coupling_size_MHz": 3.41, "highest_NQR_line_MHz": 1.71}, "P1": {"Vzz_1e21_V_per_m2": -12.3, "asymmetry": 0.43}, "P2": {"Vzz_1e21_V_per_m2": 1.77, "asymmetry": 0.14}}}, "structure": {"cell": {"a": 19.309, "b": 3.689, "c": 3.72}, "sites": [["Er", "4c", 0.1171, 0.25, 0.2187], ["Cu", "4c", 0.2501, 0.25, 0.7187], ["P", "4c", 0.0017, 0.25, 0.693], ["P", "4c", 0.3282, 0.25, 0.219]], "relaxed_in": "r²SCAN", "starting_structure": "a calculated one from the Materials Project"}, "ground_state": {"method": "r²SCAN", "program": "our DFT code", "energy_above_hull_meV_per_atom": 12, "magnetic_order_without_4f_moments": "none"}, "notes_on_the_results": {"notes": ["In 10²¹ V/m², Vzz comes out as +4.97 (asymmetry 0.49) at Er. That isn't given as a value, since the 4f electrons are frozen as a round shell, which leaves out their own gradient.", "Among the atoms of Cu, Vzz lies along 2 different directions.", "By Löwdin's projections, Cu's d orbitals hold 9.73 electrons, and dxy + dx²−y² − (dxz + dyz)/2 − dz² is +0.03, with z along the axis of Vzz. These counts move charge from anions to cations, so they compare only between sites with like neighbours, and to about 0.03 electron. A positive imbalance makes Vzz more positive, but uneven p orbitals, which aren't counted, often outweigh it.", "At P1 and P2, a coarser mesh of k-points may change the gradient by up to a quarter, or by 0.04 × 10²¹ V/m² where it is small.", "The remaining notes are on the crystal's structure and ground state.", "Only estimates put some other structures of this formula higher, so one may still be lower. They rest partly on a stored DFT result in VASP's r²SCAN, shifted by a fit to the scale of our DFT code's r²SCAN, and partly on a structure that a learned potential relaxed, and DFT didn't."]}, "run_times": {"this_property": ["Our DFT code, r²SCAN single point with electric field gradients, 2 runs (16 atoms): 14 s (352 k-points) and 29 s (720 k-points) on 16 vCPUs (AMD EPYC).", "Our DFT code, r²SCAN single point (16 atoms, 352 k-points): 23 s on 16 vCPUs (AMD EPYC).", "Together these used 18 vCPU-minutes."]}}